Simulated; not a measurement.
{"formula": "FePd2Au", "space_group": "P4/mmm", "property": "magnetic ground state among collinear orders", "method": {"name": "r²SCAN", "program": "dft", "known_error": "On metals of V to Ni other than oxides and halides in our tests, it told rightly whether a magnet has a net moment or is an antiferromagnet in 82 of 96, made strong magnets' net moments 14% too large on average, and gave moments to 13 of 22 that have no magnetic order. Its competing phases and elements may have used any of our builds. Put on one zero, their energies agreed within 0.13 meV per atom in nine of ten, but about one magnetic run in fifty ended in another state."}, "notes": ["The moments are spins alone, and a site's is that within a sphere whose radius is about 0.4 of its atom's shortest bond.", "The values with spin–orbit coupling rest on a further run, with no atom moved and the spins started along c. All the others leave it out.", "Moments that are too large can reverse the polarisation's sign, as they do in iron.", "In our tests r²SCAN made most magnetic metals' net moments too large, a few by over half. A weak moment can be several times too large, and even a large one may not be real."], "caution": "Some of these results are doubtful; see the notes after them.", "values": {"magnetic_order": "ferromagnetic", "kind_of_order_is_decided_in_this_method": true, "net_moment_μB_per_formula_unit": 3.88, "magnetisation_T": 0.75, "site_moments_μB": {"Fe": 3.43, "Pd": 0.28}, "spin_polarisation_at_fermi_level_percent": -40, "with_spin_orbit": {"sizes_of_spin_moments_μB": {"Fe": 3.43, "Pd": 0.28}, "net_spin_moment_μB_per_formula_unit": 3.88}, "without_it_on_the_same_k_points": {"sizes_of_spin_moments_μB": {"Fe": 3.43, "Pd": 0.28}, "net_spin_moment_μB_per_formula_unit": 3.89}, "list_of_orders": [{"order": "parallel spins", "energy_meV_per_magnetic_atom": 0}, {"order": "spins opposed in none of the Fe–Fe pairs at 2.91 Å, none at 4.11 Å and half at 7.16 Å", "energy_meV_per_magnetic_atom": 15.1}, {"order": "spins opposed in none of the Fe–Fe pairs at 2.91 Å, none at 4.11 Å and all at 7.16 Å", "energy_meV_per_magnetic_atom": 23}, {"order": "spins opposed in 1/4 of the Fe–Fe pairs at 2.91 Å, half at 4.11 Å and none at 7.16 Å", "energy_meV_per_magnetic_atom": 70}, {"order": "spins opposed in all of the Fe–Fe pairs at 2.91 Å, none at 4.11 Å and none at 7.16 Å", "energy_meV_per_magnetic_atom": 80}]}, "structure": {"cell": {"a": 2.905, "c": 7.162}, "sites": [["Fe", "1a", 0, 0, 0], ["Pd", "2h", 0.5, 0.5, 0.2219], ["Au", "1b", 0, 0, 0.5]], "relaxed_in": "r²SCAN", "starting_structure": "a calculated one, made by putting other elements into a structure from the Materials Project or the Crystallography Open Database and relaxing it with the learned potential PET-OMat"}, "ground_state": {"method": "r²SCAN", "program": "dft", "energy_above_hull_meV_per_atom": 0}, "notes_on_the_results": {"notes": ["By their coarse meshes of k-points, the list's energies can be several meV off.", "The polarisation is averaged over about 0.1 eV, and is negative since it favours the minority spin.", "This is the lowest state found from ten collinear starts. The list's distances and energies, per Fe, are from rougher runs with fewer k-points, on the structure relaxed from parallel spins. With the two compared states relaxed and with the full k-points, the best other state of short period (spins opposed in none of the pairs at 2.91 Å, none at 4.11 Å and all at 7.16 Å) lies 13.0 meV per Fe higher. An order that turns over less often, as with two layers up and two down, or unevenly, as with one spin in four, lies closer to parallel spins, at +6.3 meV per Fe with the full k-points, but isn't counted as the best other state. The list leaves out further states, from +120 up."]}}